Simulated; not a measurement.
{"material": "amorphous SiO₂/largely crystalline HfO₂ with an oxide layer of 50% Ba and 50% Rb", "family": "dipole layers between amorphous silica and largely crystalline hafnia", "design": {"dopant": "Ba", "codopant": "Rb", "share": 50}, "added_cations_1e14_per_cm2": {"Ba": 3.63, "Rb": 3.63}, "method": "Learned potentials made this structure. NEP89 quenched the two films, and PET-MAD relaxed them, and then, with every mass set to 25 u, melted the middle of the stack at 5000 K, held it at 3200 K for 4.5 ps, cooled it to 1400 K in 9 ps and then to 100 K, and relaxed it. r²SCAN at 500 eV (PAW, Γ point, dipole correction) then relaxed it for up to 12 steps, towards 0.12 eV/Å. Atoms tagged 0 stayed where the potentials put them, and those tagged 2 moved as one body. The undoped stacks' and crystalline oxides' values were calculated beforehand in the DFT code, with the same PAW files. A threshold shift is the vacuum step of a blank, which is the same stack with a layer of HfO₂, less this stack's.", "check_against_measurements": "This method missed its check: for six elements, differences between mean shifts were 0.32 V off, where 0.25 was allowed and predicting no change gives 0.44. That supports a large change's direction, and not its size. The other quantities are unchecked. No measured shift was compared for Ba. No measured shift was compared for Rb.", "limits": "There is no silicon channel, gate metal or fixed charge, and the layer was put at the interface by hand. The potentials have no explicit long-range electrostatics. PET-MAD's energies favour large dipoles more than r²SCAN's do, so it probably exaggerates differences between layers. The slab's free faces can set its gap. The melt's height is fixed by an assumed volume for each oxide, which the added thickness mostly repeats.", "note": "This is one small glass. Its step scatters from glass to glass by 0.6 to 1.2 V, depending on the layer, so only the mean of many is a prediction. A state's shares are as the DFT code divides it among the atoms, and another division would give other shares.", "zero_of_the_shifts": "The blank only adds HfO₂ to HfO₂, which should shift nothing, yet its vacuum step lies 0.26 ± 0.05 V from that of the stack with no layer, for an unknown cause. So the zero of these shifts is unsure by about that much, and those from the blank were mostly more negative than the measured ones.", "threshold_shift_of_all_cells_V": {"mean": -1.64, "standard_error": 0.106, "cells": 126, "mean_from_the_stack_with_no_layer": -1.378}, "r2SCAN": {"vacuum_step_hafnia_less_silica_eV": -0.126, "slab_gap_eV": 3.799, "highest_filled_state_shares": {"Si": 0.0, "O": 0.91, "Hf": 0.03, "Rb": 0.0, "Ba": 0.06}, "lowest_empty_state_shares": {"Si": 0.18, "O": 0.68, "Hf": 0.05, "Rb": 0.05, "Ba": 0.05}, "threshold_shift_V": -1.806, "largest_force_left_eV_per_angstrom": 0.097, "dopants": {"Ba": {"effective_coordination_number": 5.27, "oxygen_bond_angstrom": 2.643, "share_of_its_oxygens_on_Si": 0.63, "share_of_its_oxygens_on_Hf": 0.37}, "Rb": {"effective_coordination_number": 5.74, "oxygen_bond_angstrom": 2.941, "share_of_its_oxygens_on_Si": 0.33, "share_of_its_oxygens_on_Hf": 0.76}}, "Si_O_Si_bridges": 44, "oxygens_on_one_Si": 8, "O_O_bonds": 0}, "structure_from_the_learned_potentials": {"cell_angstrom": [10.5, 10.5, 29.0], "elements": "Si O O O O Si Si O O O Si O Si O O Si Si O Si Si O O O O O O O Si O O Si O O O O O O O Si O Si Si O O Si O Si O O O O Si O O O O Si O O O Si O O Si O O Si O O Si Si Si O Hf Hf O O O O O O O O Hf O Hf O O O O O Hf O Hf O Hf O O O O O Hf Hf O O Hf Hf O O O O O Hf Hf O O O O Hf Hf O O O O Hf Hf O O O O Hf Hf O O Hf Hf O Hf Hf O O O Hf O Rb O Ba O Rb Rb O Ba Rb O O O Ba Ba", "tags": "00000101101101110010101010110010110000110110010101101101111000011010010022122212111111222121212112212111221211122211112212211211122222211221221111111111111111", "positions_angstrom": [[2.89, 8.423, 5.587], [7.888, 6.806, 5.935], [8.286, 2.009, 6.913], [9.665, 8.575, 5.439], [4.387, 8.602, 5.011], [8.686, 1.738, 12.271], [6.776, 9.222, 8.468], [4.117, 3.424, 9.521], [5.854, 4.514, 12.27], [8.072, 8.752, 7.604], [1.523, 9.098, 10.924], [7.311, 5.195, 10.233], [1.938, 3.24, 6.654], [6.715, 10.27, 9.66], [8.893, 6.837, 12.86], [8.039, 6.378, 9.337], [1.843, 8.073, 8.128], [3.144, 2.26, 6.174], [9.897, 7.077, 11.668], [1.388, 6.0, 6.128], [6.296, 2.573, 10.414], [4.971, 0.527, 5.422], [2.306, 8.292, 14.992], [1.742, 9.541, 5.229], [8.208, 3.292, 11.938], [8.966, 5.626, 8.123], [9.208, 7.082, 10.196], [6.873, 3.91, 11.224], [0.643, 9.047, 7.587], [0.4, 2.81, 6.35], [0.396, 1.294, 9.942], [2.182, 4.626, 5.891], [4.428, 8.289, 13.34], [0.504, 5.897, 11.772], [7.006, 9.18, 5.176], [5.868, 2.868, 5.866], [1.496, 6.551, 7.66], [10.315, 5.756, 5.831], [3.385, 7.363, 14.297], [6.8, 8.581, 11.71], [8.16, 8.385, 6.01], [6.534, 10.077, 11.31], [9.78, 1.428, 11.088], [10.125, 0.452, 5.959], [8.85, 5.644, 6.5], [1.595, 2.33, 10.375], [0.329, 9.528, 6.049], [2.14, 8.114, 9.737], [4.987, 1.571, 7.925], [9.197, 1.754, 13.768], [2.883, 6.302, 13.064], [9.874, 1.693, 6.931], [1.084, 10.362, 10.066], [2.596, 9.572, 12.03], [2.157, 7.042, 5.151], [4.995, 10.44, 11.756], [3.987, 9.808, 12.872], [2.522, 4.682, 10.937], [0.268, 8.474, 11.713], [5.635, 9.435, 7.341], [4.702, 1.822, 6.333], [6.578, 3.609, 8.227], [3.113, 8.473, 7.204], [1.826, 5.195, 12.385], [7.515, 0.612, 12.088], [1.97, 3.516, 8.239], [2.521, 3.524, 9.772], [10.328, 1.296, 8.416], [8.047, 4.34, 6.036], [5.473, 2.713, 9.021], [7.188, 3.207, 6.758], [5.518, 9.542, 5.728], [3.49, 2.008, 22.161], [10.489, 0.538, 23.554], [0.035, 6.813, 20.012], [6.985, 2.008, 22.166], [5.234, 4.495, 23.931], [5.24, 6.936, 23.982], [6.542, 0.635, 19.107], [5.241, 9.745, 23.927], [9.0, 10.43, 19.254], [3.843, 0.945, 19.229], [7.068, 6.752, 15.643], [3.365, 9.478, 19.732], [0.057, 2.271, 18.337], [9.094, 3.755, 18.611], [10.486, 4.536, 21.974], [10.484, 7.259, 22.169], [10.494, 9.787, 21.97], [9.446, 7.92, 15.827], [1.742, 9.742, 23.925], [5.641, 7.426, 16.758], [3.487, 4.536, 21.975], [3.198, 4.611, 19.889], [10.487, 2.01, 22.168], [6.49, 5.089, 19.782], [1.744, 8.231, 20.332], [3.487, 7.257, 22.171], [8.735, 4.495, 23.929], [8.836, 5.455, 19.615], [6.992, 7.255, 22.162], [2.161, 1.923, 18.464], [4.11, 10.483, 16.211], [1.521, 5.579, 19.474], [1.741, 1.684, 23.977], [3.49, 0.538, 23.552], [5.434, 2.112, 18.666], [8.733, 6.94, 23.989], [5.627, 9.206, 15.836], [3.625, 9.066, 17.752], [8.97, 2.707, 20.372], [3.493, 9.782, 21.97], [6.988, 5.789, 23.558], [8.736, 3.125, 22.456], [7.105, 3.479, 18.473], [5.231, 8.78, 20.252], [4.714, 5.907, 19.823], [5.215, 1.535, 16.708], [6.986, 0.54, 23.556], [8.737, 8.375, 22.454], [2.34, 1.0, 16.659], [1.735, 4.492, 23.93], [8.741, 9.748, 23.922], [6.59, 6.087, 18.06], [10.226, 1.05, 20.126], [1.737, 8.373, 22.453], [10.285, 7.379, 18.204], [1.458, 0.236, 19.428], [5.226, 3.415, 20.296], [5.235, 1.688, 23.984], [5.236, 3.128, 22.456], [5.24, 8.373, 22.455], [1.731, 6.934, 23.983], [6.988, 9.785, 21.973], [10.483, 5.788, 23.559], [7.247, 9.354, 19.674], [1.89, 2.973, 20.33], [1.738, 3.126, 22.454], [3.484, 5.787, 23.561], [8.765, 8.108, 20.43], [8.735, 1.688, 23.983], [6.988, 4.533, 21.974], [8.574, 6.831, 17.189], [7.285, 8.468, 17.886], [7.948, 0.681, 16.655], [3.485, 3.495, 18.188], [7.768, 8.713, 14.107], [9.3, 4.873, 16.878], [4.568, 3.668, 14.653], [1.371, 1.41, 13.678], [1.435, 4.144, 13.504], [0.813, 9.248, 16.923], [1.672, 5.62, 16.658], [4.223, 6.553, 15.448], [6.784, 7.51, 9.101], [3.848, 0.27, 14.15], [5.065, 6.683, 11.188], [9.231, 4.662, 14.136]]}, "structure_after_r2SCAN": {"cell_angstrom": [10.5, 10.5, 29.0], "elements": "Si O O O O Si Si O O O Si O Si O O Si Si O Si Si O O O O O O O Si O O Si O O O O O O O Si O Si Si O O Si O Si O O O O Si O O O O Si O O O Si O O Si O O Si O O Si Si Si O Hf Hf O O O O O O O O Hf O Hf O O O O O Hf O Hf O Hf O O O O O Hf Hf O O Hf Hf O O O O O Hf Hf O O O O Hf Hf O O O O Hf Hf O O O O Hf Hf O O Hf Hf O Hf Hf O O O Hf O Rb O Ba O Rb Rb O Ba Rb O O O Ba Ba", "tags": "00000101101101110010101010110010110000110110010101101101111000011010010022122212111111222121212112212111221211122211112212211211122222211221221111111111111111", "positions_angstrom": [[2.89, 8.423, 5.587], [7.888, 6.806, 5.935], [8.286, 2.009, 6.913], [9.665, 8.575, 5.439], [4.387, 8.602, 5.011], [8.668, 1.734, 12.265], [6.776, 9.222, 8.468], [4.135, 3.406, 9.494], [5.742, 4.553, 12.149], [8.072, 8.752, 7.604], [1.465, 9.051, 10.941], [7.35, 5.187, 10.219], [1.938, 3.24, 6.654], [6.741, 10.315, 9.609], [8.792, 6.698, 12.683], [8.039, 6.389, 9.327], [1.843, 8.073, 8.128], [3.144, 2.26, 6.174], [9.881, 6.969, 11.589], [1.388, 6.0, 6.128], [6.319, 2.558, 10.398], [4.971, 0.527, 5.422], [2.173, 8.174, 14.713], [1.742, 9.541, 5.229], [8.088, 3.273, 12.035], [8.966, 5.626, 8.123], [9.227, 7.145, 10.11], [6.839, 3.924, 11.212], [0.643, 9.047, 7.587], [0.4, 2.81, 6.35], [0.36, 1.244, 9.946], [2.182, 4.626, 5.891], [4.357, 8.238, 13.136], [0.425, 5.727, 11.625], [7.006, 9.18, 5.176], [5.868, 2.868, 5.866], [1.496, 6.551, 7.66], [10.315, 5.756, 5.831], [3.322, 7.298, 14.09], [6.762, 8.557, 11.576], [8.16, 8.385, 6.01], [6.533, 10.074, 11.251], [9.758, 1.614, 11.045], [10.125, 0.452, 5.959], [8.85, 5.644, 6.5], [1.708, 2.113, 10.284], [0.329, 9.528, 6.049], [2.142, 8.129, 9.727], [4.987, 1.571, 7.925], [9.224, 1.686, 13.741], [2.837, 6.269, 12.836], [9.874, 1.693, 6.931], [0.775, 10.222, 10.123], [2.56, 9.682, 11.93], [2.157, 7.042, 5.151], [4.992, 10.44, 11.658], [3.976, 9.792, 12.76], [2.472, 4.541, 10.895], [0.338, 8.289, 11.791], [5.635, 9.435, 7.341], [4.702, 1.822, 6.333], [6.578, 3.609, 8.227], [3.113, 8.473, 7.204], [1.779, 5.122, 12.29], [7.543, 0.571, 12.039], [1.97, 3.516, 8.239], [2.54, 3.404, 9.75], [10.328, 1.296, 8.416], [8.047, 4.34, 6.036], [5.491, 2.697, 9.021], [7.188, 3.207, 6.758], [5.518, 9.542, 5.728], [3.536, 1.725, 21.811], [10.535, 0.255, 23.204], [0.071, 6.553, 19.674], [7.031, 1.724, 21.816], [5.28, 4.212, 23.581], [5.286, 6.653, 23.632], [6.639, 0.463, 18.855], [5.287, 9.462, 23.578], [9.097, 10.172, 18.91], [3.947, 0.588, 18.574], [6.964, 6.539, 15.449], [3.404, 9.19, 19.386], [0.116, 2.032, 17.995], [9.16, 3.526, 18.332], [10.532, 4.253, 21.624], [10.53, 6.976, 21.819], [10.54, 9.504, 21.62], [9.442, 7.594, 15.495], [1.788, 9.459, 23.575], [5.573, 7.357, 16.606], [3.532, 4.253, 21.626], [3.231, 4.359, 19.546], [10.533, 1.727, 21.818], [6.536, 4.87, 19.507], [1.804, 7.956, 19.973], [3.533, 6.974, 21.822], [8.781, 4.212, 23.58], [8.895, 5.194, 19.365], [7.038, 6.972, 21.813], [2.202, 1.698, 18.117], [4.195, 10.388, 16.103], [1.529, 5.291, 19.125], [1.787, 1.4, 23.628], [3.536, 0.254, 23.203], [5.532, 1.908, 18.352], [8.779, 6.657, 23.639], [5.635, 9.076, 15.593], [3.748, 8.666, 17.443], [9.009, 2.408, 20.03], [3.539, 9.499, 21.621], [7.034, 5.506, 23.208], [8.782, 2.842, 22.106], [7.153, 3.312, 18.16], [5.285, 8.537, 19.898], [4.729, 5.65, 19.514], [5.396, 1.435, 16.376], [7.032, 0.257, 23.207], [8.783, 8.092, 22.104], [2.331, 0.759, 16.333], [1.781, 4.209, 23.58], [8.787, 9.465, 23.572], [6.648, 6.015, 17.898], [10.307, 0.784, 19.804], [1.783, 8.09, 22.104], [10.293, 7.146, 17.886], [1.566, 0.003, 19.128], [5.248, 3.162, 19.966], [5.281, 1.405, 23.634], [5.282, 2.844, 22.106], [5.286, 8.09, 22.105], [1.777, 6.651, 23.634], [7.034, 9.502, 21.623], [10.528, 5.505, 23.21], [7.306, 9.146, 19.362], [1.963, 2.687, 19.988], [1.784, 2.842, 22.104], [3.53, 5.504, 23.211], [8.786, 7.861, 20.08], [8.781, 1.405, 23.633], [7.034, 4.25, 21.625], [8.532, 6.621, 16.926], [7.314, 8.362, 17.534], [8.07, 0.576, 16.352], [3.527, 3.256, 17.842], [7.689, 8.535, 13.974], [9.281, 4.67, 16.635], [5.092, 3.863, 14.788], [1.45, 1.439, 13.696], [1.404, 4.142, 13.472], [0.742, 9.054, 16.604], [1.66, 5.446, 16.319], [4.166, 6.505, 15.231], [6.769, 7.5, 9.058], [3.892, 0.196, 14.068], [4.991, 6.665, 11.038], [9.304, 4.639, 14.038]]}, "run_times": ["melt and quench of 2 cells with the learned potential PET-MAD, 64 runs (158 atoms): 2,030 to 7,822 s each on 4 vCPUs (AMD EPYC, Intel Xeon).", "r²SCAN relaxation, 126 runs (158 atoms): 132 to 1,208 s each on 16 vCPUs (AMD EPYC, Intel Xeon).", "HSE06 single point, 4 runs (158 atoms): 403 to 913 s each on 16 vCPUs (AMD EPYC, Intel Xeon)."]}